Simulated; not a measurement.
{"film": "amorphous Ga–Zn oxide (Ga:Zn = 1:1)", "defect": "one H in an oxygen vacancy", "method": "Plane-wave PAW DFT in VASP 6.6.1, with the potentials In_d, Ga_d_GW, Zn, O and H, at 450 eV, in a periodic amorphous cell of about 72 metal atoms, made self-consistent at the one k-point (¼, ¼, ¼). Each run begins with a rough one in PBEsol, which in a charged cell gives a BRMIX warning, as it starts from neutral atoms. Every run is a single point at a structure that r²SCAN relaxed in our DFT code, in a cell that a learned potential had quenched. A defect's structure is a minimum from a search about one site. It needn't be the lowest there, nor its charge the stable one. The cell has one defect for about 100 O, and a uniform background cancels any charge. Its O are matched to the perfect film's by the least movement, which also names any vacant site, and a distance from the defect is from the nearest of that site and its H. r²SCAN and LAK are meta-GGAs, and HSE06 is a screened hybrid. A quadrupole coupling, as NMR sees it, is C_Q = eQV_zz/h, where V_zz is the largest principal value in size of the electric field gradient at the nucleus, with the atoms at rest and no spin. η is that tensor's asymmetry, from 0 to 1, and near 1 the sign of C_Q means little. Q is 2.85783 for ²H, −25.58 for ¹⁷O, 772 for ¹¹⁵In, 107 for ⁷¹Ga and 122 for ⁶⁷Zn, in mb (Pyykkö, Mol. Phys. 116, 1328, 2018), the last good to 8%. The cores are frozen, so their polarisation is left out. The atoms described are any H, any hydroxyl's O, the nearest metal to any H on metal and, where electrons are trapped, the nearby metal or pair of metals whose spheres gain most s electrons in r²SCAN. Beside an H, those must also match the metals that hold the electrons in our DFT code. If that leaves no O or no metal, the most changed one is added, which is that within 4 Å whose 1s level the defect moves most, up or down. In, Ga and Zn count as bonded to O within 2.65, 2.35 and 2.5 Å, and to H within 2.45, 2.2 and 2.25, and H to O within 1.3.", "film's_making": "The film is modelled by 8 cubic, periodic and stoichiometric cells of 162 atoms, with no surface and no hydrogen of their own. A learned potential cooled each from a melt, at 10 K/ps from 1,900 to 700 K, at no pressure. r²SCAN relaxed the cells to zero pressure, though a cube keeps a shear stress of about 1 GPa, and aged them: it put a vacancy (neutral, and +2) or a proton at each O, or a hydride beside each metal atom, relaxed, undid that and relaxed again, and kept any form that was over 0.04 eV lower with no O–O or metal–metal bond. A wider search can still find lower ones. A sputtered or ALD film isn't made so, and its structure may differ.", "known_errors": "Against PySCF's r²SCAN with all electrons in 11 small molecules, the gradients at In, Ga and Zn were on average 10 to 12% too small with the usual potentials, and 2 to 4% with semicore ones, which free the next s and p shells. With either they were about 4% too small at O, and 3% too large at H. In four cells of amorphous InGaZnO₄, semicore potentials raised In's by 10%, Ga's by 9% and Zn's by 4%. No value here is corrected for that. In five defects' cells with the usual potentials, a cutoff of 600 eV or four k-points moved an element's in r²SCAN by under 1% on average. No larger cell was tried, and no second code has repeated a film.", "lab_check": "Against seven measured couplings of Zn, Ga and O in crystalline oxides and hydroxides, r²SCAN's median miss was 20%, which misses our bar of 15%, LAK's 20% and HSE06's 18%. r²SCAN's were 20 to 26% too small at three Ga, 43% at the one Zn, and up to 17% too large at three O. With semicore potentials, which we tried afterwards, its median miss was 18%. We found none at In or H, or in a film.", "series": "Quadrupole couplings: single H atoms in oxygen vacancies in amorphous Ga–Zn oxide (Ga:Zn = 1:1)", "cell": {"name": "cell 3, site 89", "atoms_with_no_defect": "Ga36 Zn36 O90", "side_Å": 12.71, "film's_density_g/cm³": 5.17}, "charge": "−1", "hydrogen_is": "H on metal", "metals_about_the_vacant_site_in_the_perfect_film": "GaZn3", "atoms_within_4_Å_of_the_defect_or_described_below,_by_their_numbers_in_this_cell,_xyz_in_Å": "the vacant site: 0.12 0.26 -0.10; H 161: 0.00 0.00 0.00; Ga 14: -0.81 -0.96 0.93; Zn 60: 1.95 2.01 0.23; Zn 58: -0.53 2.73 0.05; Zn 36: 0.34 -0.21 -2.73; Ga 16: -2.50 0.25 -1.15; O 145: -1.45 -0.89 -2.19; O 154: -2.64 -0.82 0.44; O 141: -0.49 -0.61 2.72; O 120: 1.89 1.06 1.96; O 107: -0.50 -2.77 0.39; O 108: -2.12 1.95 -0.68; O 147: 1.43 -1.73 -1.88; O 95: -1.02 2.07 1.94; Ga 1: 0.30 1.12 2.82; O 153: 3.20 0.61 -0.26; Ga 21: 1.27 -2.83 -0.40; O 73: 0.00 1.62 -3.01; Zn 45: 2.89 -0.54 1.38; O 83: 2.17 -2.27 1.07; Zn 42: 3.27 -0.72 -1.61", "about_this_form": ["A wider search in r²SCAN has since found a lower form at this site and charge.", "Its H is bonded as at charge +1, and metals nearby trap the two further electrons. Except in Ga-rich films with no In, such forms nearly always lie over their site's form at +1 in HSE06, even with the Fermi level at the conduction edge.", "The film doesn't go back once this defect is undone, so its changes include a lasting rearrangement."], "nuclei": [{"nucleus": "²H of atom 161", "is": "an H on metal", "neighbours_(and_how_many_O_each_metal_has)": "Ga at 1.56 Å (3 O); nearest O at 2.78 and 2.80 Å", "C_Q_MHz": {"r²SCAN": 0.074, "LAK": 0.077, "HSE06": 0.075}, "η": {"r²SCAN": 0.02, "LAK": 0.02, "HSE06": 0.01}}, {"nucleus": "¹⁷O of atom 141", "is": "the most changed O within 4 Å", "neighbours_(and_how_many_O_each_metal_has)": "Ga at 1.86 Å (3 O), Ga at 1.91 Å (4 O), Zn at 1.98 Å (4 O)", "from_the_defect_Å": 2.84, "in_the_perfect_film": "Ga at 1.80 Å (4 O), Zn at 1.90 Å (4 O), Ga at 1.95 Å (5 O)", "moved_from_there_Å": 0.28, "in_the_perfect_film_in_r²SCAN": {"C_Q_MHz": 5.18, "η": 0.55}, "C_Q_MHz": {"r²SCAN": 5.77, "LAK": 5.36, "HSE06": 6.0}, "η": {"r²SCAN": 0.44, "LAK": 0.5, "HSE06": 0.43}}, {"nucleus": "⁷¹Ga of atom 14", "is": "the nearest metal to an H on metal", "neighbours": "O at 1.86, 1.90 and 1.91 Å; H at 1.56 Å; nearest metal Ga at 2.93 Å", "from_the_defect_Å": 1.56, "in_the_perfect_film": "O at 1.80, 1.83, 1.90 and 1.91 Å; nearest metal Ga at 2.95 Å", "moved_from_there_Å": 0.04, "in_the_perfect_film_in_r²SCAN": {"C_Q_MHz": 14.6, "η": 0.94}, "C_Q_MHz": {"r²SCAN": 18.1, "LAK": 18.1, "HSE06": 18.6}, "η": {"r²SCAN": 0.96, "LAK": 0.96, "HSE06": 0.94}}, {"nucleus": "⁶⁷Zn of atom 60", "is": "a metal with a share of the trapped electrons", "neighbours": "O at 1.94 and 1.98 Å; nearest metal Zn at 2.58 Å", "from_the_defect_Å": 2.56, "in_the_perfect_film": "O at 1.91, 1.92, 1.96 and 2.31 Å; nearest metal Zn at 2.63 Å", "moved_from_there_Å": 0.42, "s_electrons_gained_in_r²SCAN": 0.08, "in_the_perfect_film_in_r²SCAN": {"C_Q_MHz": 36.5, "η": 0.54}, "C_Q_MHz": {"r²SCAN": 41.1, "LAK": 41.8, "HSE06": 42.2}, "η": {"r²SCAN": 0.52, "LAK": 0.53, "HSE06": 0.56}}], "other_atoms_within_4_Å": {"columns": "the atom (and its neighbours), its distance from the defect in Å, C_Q in MHz in the perfect film in r²SCAN, the same here in r²SCAN, LAK and HSE06, and η here in r²SCAN", "rows": ["Zn 58 (3 O, was 4 O) 2.56 23.9 18.5 -19.1 -19.4 1.00", "Zn 36 (4 O) 2.68 -18.5 30.7 31.1 31.1 0.68", "Ga 16 (4 O) 2.76 22.9 19.2 19.1 20.1 0.81", "O 145 (Ga2Zn) 2.78 5.43 5.61 5.22 5.79 0.47", "O 154 (Ga3) 2.80 5.89 5.82 5.41 6.05 0.34", "O 120 (GaZn2) 2.84 3.21 3.47 3.28 3.55 0.36", "O 107 (Ga3) 2.84 5.95 6.00 5.68 6.17 0.27", "O 108 (GaZn2) 2.87 4.76 5.31 4.97 5.47 0.69", "O 147 (GaZn3) 2.92 2.93 3.67 3.45 3.77 0.74", "O 95 (Ga2Zn) 2.96 6.13 5.96 5.56 6.11 0.43", "Ga 1 (4 O, was 5 O) 3.05 14.2 22.3 22.1 22.8 0.45", "O 153 (Zn4) 3.10 -1.40 -1.94 1.84 -2.04 0.90", "Ga 21 (4 O) 3.13 13.9 14.1 14.2 14.8 0.76", "O 73 (GaZn2) 3.21 5.27 5.50 5.19 5.65 0.47", "Zn 45 (4 O) 3.24 -17.9 -15.4 -15.7 -16.1 0.96", "O 83 (GaZn2) 3.32 4.83 4.90 4.52 5.06 0.43", "Zn 42 (4 O) 3.63 18.0 -14.6 -14.7 -15.1 0.68"]}, "run_times": ["r²SCAN ground state, with core levels and field gradients, in VASP, 2 runs (162 atoms): 385 to 538 s each on 16 vCPUs (AMD EPYC, Intel Xeon).", "LAK ground state, with core levels and field gradients, in VASP (162 atoms): 597 s on 16 vCPUs (AMD EPYC).", "HSE06 ground state, with core levels and field gradients, in VASP (162 atoms): 2,454 s on 16 vCPUs (AMD EPYC)."]}